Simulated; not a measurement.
{"formula": "Cs2Li2HfSe4", "space_group": "C222", "property": "spin–orbit splittings at the band edges", "method": {"name": "r²SCAN with spin–orbit coupling", "program": "dft", "known_error": "In our tests on 11 semiconductors with no atom heavier than tellurium, r²SCAN's split-off energies were typically 5% under the measured ones (in Carrier and Wei, arXiv:cond-mat/0403409), while its gaps are usually too narrow, and its spin splittings have had only one test against measurement (Sakano et al., arXiv:1205.3005)."}, "notes": ["The bands, and so the gap, were made self-consistent with spin–orbit coupling, with no atom moved.", "Coordinates of k are in the reciprocal axes of the conventional cell.", "The remaining notes are on the crystal's structure and ground state.", "The gap in r²SCAN+rVV10 is typically 20 to 30% too narrow, by our tests."], "structure": {"cell": {"a": 6.3, "b": 14.085, "c": 6.292}, "sites": [["Cs", "4k", 0.25, 0.25, 0.269], ["Li", "2a", 0, 0, 0], ["Li", "2c", 0.5, 0, 0.5], ["Hf", "2b", 0, 0.5, 0], ["Se", "8l", 0.2341, 0.4021, 0.767]], "relaxed_in": "r²SCAN+rVV10", "starting_structure": "a calculated one, made by putting other elements into a structure from the Materials Project or the Crystallography Open Database and relaxing it with the learned potential PET-OMat"}, "values": {"r²SCAN_gap_without_the_coupling_eV": 2.98, "r²SCAN_gap_with_the_coupling_eV": 2.96, "valence_top_at": "zone-boundary point k = (0, 0, 0.5)", "conduction_bottom_at": "near k = (0, 0.96, 0)", "valence_spin_splitting_meV": 0, "valence_spin_splitting_coefficient_α_eV_Å": 0.06, "conduction_spin_splitting_meV": 4, "conduction_spin_splitting_coefficient_α_eV_Å": 0.1}, "ground_state": {"method": "r²SCAN+rVV10", "program": "dft", "energy_above_hull_meV_per_atom": 16, "magnetic_order": "none"}, "notes_on_the_results": {"notes": ["Without the coupling, neither edge is a threefold level that lies clear of the other bands, so no split-off energy is given.", "Spins at the valence edge: the band's two branches lie within 1 meV of each other. Near the zone-boundary point k = (0, 0, 0.5) they part by 2αk, with a linear coefficient α of 0.06 eV Å along [0 0 1], under 0.05 along [1 0 0], and next to nothing at right angles to both. The spins keep mostly to one axis, along [0 0 1]. Their component along it makes up 90% of their squared length, with each direction of k weighted by its splitting squared. Rashba's pattern makes up 0% of the spins' squared length, with the same weights.", "Spins at the conduction edge: the band's two branches lie 3.7 meV apart. The edge lies 0.019 Å⁻¹ from the zone-boundary point k = (0, 1, 0), where time reversal makes them meet, and 1.0 meV lower than the band there. Near that point they part by 2αk, with a linear coefficient α of 0.10 eV Å along [0 1 0], 0.06 along [1 0 0], and next to nothing at right angles to both. The spins point towards the point or away from it, in a radial pattern. Their component along any one axis makes up at most 78% of their squared length, with each direction of k weighted by its splitting squared. Rashba's pattern makes up 0% of the spins' squared length, with the same weights."]}, "run_times": {"this_property": ["r²SCAN single point, 2 runs (9 atoms): 8 s (36 k-points) and 28 s (144 k-points) on 4 vCPUs (AMD EPYC).", "r²SCAN single point with band energies, 3 runs (9 atoms, 36 k-points): from 9 s (bands at 13 k-points) to 21 s (bands at 16 k-points) on 4 vCPUs, summing to 49 s.", "r²SCAN+SOC single point with band energies (9 atoms, 36 k-points, with a search for the band edges over many further k-points): 37 s on 16 vCPUs (AMD EPYC).", "Together these used 16 vCPU-minutes."]}}